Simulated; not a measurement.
{"formula": "Ca8Ir2Ag", "space_group": "Cm", "property": "plasma frequency and Fermi velocity", "method": {"name": "r²SCAN", "program": "The DFT code and BoltzTraP2 26.3.1", "known_error": "In our tests on 28 metals, its plasma frequencies missed the measured ones by 13% in the median and were mostly too high, most of all in the magnets Fe and FeSn, at 1.7 and 2.6 times the measured."}, "notes": ["BoltzTraP2 interpolated the bands from 1412 irreducible k-points. The sums over the Fermi surface are at 300 K, without spin–orbit coupling. The plasma frequency is Drude's, unscreened. All electrons are taken to have one mean free path λ, which isn't calculated. Correlations that make electrons heavier are left out."], "structure": {"cell": {"a": 8.924, "b": 13.066, "c": 5.806, "beta": 104.14}, "sites": [["Ca", "2a", 0, 0, 0], ["Ca", "2a", 0.2404, 0, 0.5804], ["Ca", "4b", 0.1169, 0.2593, 0.7861], ["Ca", "4b", 0.316, 0.3636, 0.3691], ["Ca", "4b", 0.4205, 0.137, 0.1983], ["Ir", "4b", 0.1194, 0.1846, 0.2886], ["Ag", "2a", 0.6179, 0, 0.8841]], "relaxed_in": "r²SCAN", "starting_structure": "a calculated one from the Alexandria database"}, "values": {"plasma_frequency_eV": 2.16, "rms_fermi_velocity_1e5_m_per_s": 3.28, "resistivity_times_mean_free_path_1e-16_ohm_m2": 37.1, "lowest_plasma_frequency_eV": 1.98, "highest_plasma_frequency_eV": 2.46, "resistivity_times_mean_free_path_along_best_axis_1e-16_ohm_m2": 28.1, "resistivity_times_mean_free_path_along_worst_axis_1e-16_ohm_m2": 45.3}, "ground_state": {"method": "r²SCAN", "program": "dft", "energy_above_hull_meV_per_atom": 47, "magnetic_order": "none"}, "notes_on_the_results": {"notes": ["The plasma frequency is 2.46 eV at 4° from c, 2.00 along b and 1.98 at 4° from the normal to the bc plane, with a root mean square of 2.16. On their own k-mesh, these sums have 0.49 states per eV and atom at the Fermi level.", "The resistivity times λ is 28.1 × 10⁻¹⁶ Ω m² at 5° from c, 43.1 at 5° from the normal to the bc plane and 45.3 along b, with a harmonic mean of 37.1."]}, "run_times": {"this_property": ["r²SCAN single point with band energies, 7 runs (11 atoms, 150 k-points): from 24 s (bands at 75 k-points) to 1.7 min (bands at 1,412 k-points) on 16 vCPUs (AMD EPYC), summing to 5.6 min.", "BoltzTraP2, band interpolation and Boltzmann transport, 4 runs (11 atoms, 6 bands): from 2 s (75 irreducible k-points) to 10 s (1,412 irreducible k-points) on 4 vCPUs (AMD EPYC), summing to 18 s.", "Together these used 91 vCPU-minutes."]}}